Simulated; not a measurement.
{"formula": "CaLa3GaSi3", "space_group": "Pmm2", "property": "plasma frequency and Fermi velocity", "method": {"name": "r²SCAN", "program": "The DFT code and BoltzTraP2 26.3.1", "known_error": "In our tests on 28 metals, its plasma frequencies missed the measured ones by 13% in the median and were mostly too high, most of all in the magnets Fe and FeSn, at 1.7 and 2.6 times the measured."}, "notes": ["BoltzTraP2 interpolated the bands from 256 irreducible k-points. The sums over the Fermi surface are at 300 K, without spin–orbit coupling. The plasma frequency is Drude's, unscreened. All electrons are taken to have one mean free path λ, which isn't calculated. Correlations that make electrons heavier are left out.", "These are the figures of the magnetic order that is given, and can change much with that order.", "The remaining notes are on the crystal's structure and ground state.", "r²SCAN can give a metal moments that are too large, or that the real one lacks, and can choose the wrong order."], "caution": "The crystal's structure or ground state is in some doubt; see the notes after the results.", "values": {"plasma_frequency_eV": 2.21, "rms_fermi_velocity_1e5_m_per_s": 3.25, "resistivity_times_mean_free_path_1e-16_ohm_m2": 35.5, "lowest_plasma_frequency_eV": 0.79, "highest_plasma_frequency_eV": 3.14, "resistivity_times_mean_free_path_along_best_axis_1e-16_ohm_m2": 19.8, "resistivity_times_mean_free_path_along_worst_axis_1e-16_ohm_m2": 193}, "structure": {"cell": {"a": 4.041, "b": 4.559, "c": 11.288}, "sites": [["Ca", "1a", 0, 0, 0], ["La", "1b", 0, 0.5, 0.4957], ["La", "1c", 0.5, 0, 0.277], ["La", "1d", 0.5, 0.5, 0.7788], ["Ga", "1d", 0.5, 0.5, 0.0649], ["Si", "1a", 0, 0, 0.7033], ["Si", "1b", 0, 0.5, 0.2035], ["Si", "1c", 0.5, 0, 0.572]], "relaxed_in": "r²SCAN", "starting_structure": "a calculated one, made by putting other elements into a structure from the Materials Project or the Crystallography Open Database and relaxing it with the learned potential PET-OMat"}, "ground_state": {"method": "r²SCAN", "program": "dft", "energy_above_hull_meV_per_atom": 32, "magnetic_order": "antiferromagnetic", "kind_of_order_is_decided_in_this_method": false}, "notes_on_the_results": {"notes": ["The plasma frequency is 3.14 eV along a, 2.04 along b and 0.79 along c, with a root mean square of 2.21. On their own k-mesh, these sums have 0.46 states per eV and atom at the Fermi level.", "The resistivity times λ is 19.8 × 10⁻¹⁶ Ω m² along a, 34.7 along b and 193 along c, with a harmonic mean of 35.5.", "The remaining notes are on the crystal's structure and ground state.", "The magnetic order is undecided, since the lowest states are too close to rank with confidence."]}, "run_times": {"this_property": ["r²SCAN single point with band energies, 5 runs (16 atoms, 252 k-points, spin-polarised): from 78 s (bands at 51 k-points) to 3.2 min (bands at 320 k-points) on 16 vCPUs (AMD EPYC), summing to 11 min.", "BoltzTraP2, band interpolation and Boltzmann transport, 3 runs (16 atoms): from 4 s (18 bands, 51 irreducible k-points) to 5 s (22 bands, 114 irreducible k-points) on 4 vCPUs (AMD EPYC), summing to 13 s.", "Together these used 3.0 vCPU-hours."]}}